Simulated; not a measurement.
{"formula": "CaY2RhO6", "space_group": "P2_1/c", "property": "relaxed structure and formation energy", "method": {"name": "r²SCAN", "program": "dft", "known_error": "On oxides and halides in our tests, it missed measured formation enthalpies by 0.07 eV per atom and volumes by 1% on average. Its competing phases and elements may have used any of our builds. Put on one zero, their energies agreed within 0.13 meV per atom in nine of ten, but about one magnetic run in fifty ended in another state."}, "notes": ["The hull is built from a list of measured and predicted phases of these elements, in the same method. Most of those were relaxed by a learned potential and then loosely by DFT, which in a few left the potential's cell as it was.", "In our tests the cohesive energies of 22 transition metals missed by 0.4 eV per atom on average, and a compound carries its elements' errors in proportion.", "A label such as O1 counts that element's sites, in the structure's order.", "The formation energy is relative to fcc Ca, hcp Y (ferromagnetic in r²SCAN, unlike the real metal; the moments lower that metal by about 40 meV per Y atom), fcc Rh and O₂ molecules.", "Our list of phases has no other structure of this formula, so none was compared.", "The calculation leaves out spin–orbit coupling, which is strong on Rh, and can change or remove the moments, and with them the order and any gap.", "r²SCAN can choose the wrong magnetic order, or give one to a crystal that really has none."], "caution": "Some of these results are doubtful; see the notes after them.", "structure": {"cell": {"a": 5.428, "b": 5.831, "c": 9.625, "beta": 124.66}, "sites": [["Y", "4e", 0.2217, 0.0675, 0.7454], ["Ca", "2a", 0, 0, 0], ["Rh", "2d", 0.5, 0, 0.5], ["O", "4e", 0.1445, 0.1768, 0.4404], ["O", "4e", 0.243, 0.7086, 0.4158], ["O", "4e", 0.4122, 0.0709, 0.2719]], "relaxed_in": "r²SCAN", "before_relaxation": {"source": "a guess, made by putting other elements into a known structure and scaling its cell", "space_group": "P2_1/c", "cell": {"a": 5.645, "b": 5.682, "c": 9.784, "beta": 125.23}, "sites": [["Y", "4e", 0.239, 0.0391, 0.75], ["Ca", "2a", 0, 0, 0], ["Rh", "2d", 0.5, 0, 0.5], ["O", "4e", 0.164, 0.203, 0.459], ["O", "4e", 0.24, 0.7154, 0.455], ["O", "4e", 0.3277, 0.0175, 0.249]]}}, "values": {"formation_energy_eV_per_atom": -2.813, "energy_above_hull_meV_per_atom": 82, "cohesive_energy_eV_per_atom": 6.09, "band_gap_eV": 0.08, "gap_is_direct": false, "least_direct_gap_eV": 0.17, "density_g_per_cm3": 5.52, "volume_Å3_per_atom": 12.53, "magnetic_order": "ferromagnetic", "kind_of_order_is_decided_in_this_method": false, "net_moment_μB_per_formula_unit": 1.0, "dimensions_of_bonding": 3, "is_polar": false, "nearest_neighbours_Å": {"Rh–O": 1.96, "Ca–O": 2.24, "Y–O": 2.24}, "neighbours": {"Y": "8 O at 2.24 to 3.00 Å [1 more O at 3.44 Å]", "Ca": "6 O (2 at 2.24, 2 at 2.26 and 2 at 2.32 Å) [CaO₆ octahedron, angles 83 to 97°]", "Rh": "6 O (2 at 1.96, 2 at 2.01 and 2 at 2.05 Å) [RhO₆ octahedron, angles 87 to 93°]", "O1": "1 Rh at 1.96 Å, 1 Ca at 2.24 Å and 3 Y (1 at 2.27, 1 at 2.61 and 1 at 2.79 Å)", "O2": "1 Rh at 2.05 Å, 3 Y (1 at 2.25, 1 at 2.45 and 1 at 3.00 Å) and 1 Ca at 2.26 Å", "O3": "1 Rh at 2.01 Å, 2 Y at 2.24 and 2.30 Å and 1 Ca at 2.32 Å"}, "shortest_distances_of_other_pairs_Å": {"Y–Ca": 3.19, "Y–Rh": 3.23, "Y–Y": 3.81, "Ca–Rh": 3.96}, "lowest_mixture_of_other_formulas": [{"formula": "Y2O3", "space_group": "Ia-3", "share_of_atoms": 0.5, "formation_energy_eV_per_atom": -3.871, "structure_is_from": "the Materials Project"}, {"formula": "CaRhO3", "space_group": "Cmcm", "share_of_atoms": 0.5, "formation_energy_eV_per_atom": -1.919, "structure_is_from": "the Materials Project"}], "energy_above_that_mixture_meV_per_atom": 82}, "notes_on_the_results": {"notes": ["DFT reaches this structure both by itself and after a learned potential has taken the relaxation's first steps. No distortion of lower symmetry was looked for, except any that an order of spins or orbitals brings, so the crystal may be unstable against one.", "The crystal's relaxation moved far from the starting structure.", "Through its 8 O, Y shares faces with 1 Ca and 1 Rh, edges with 4 Y, 2 Ca and 2 Rh, and corners with 6 Y, 1 Ca and 1 Rh. Through its 6 O, Ca shares faces with 2 Y, edges with 4 Y, and corners with 2 Y and 6 Rh. Through its 6 O, Rh shares faces with 2 Y, edges with 4 Y, and corners with 2 Y and 6 Ca.", "The magnetic order is undecided, since the lowest states are too close to rank with confidence.", "The gap depends on the order: in r²SCAN and on the same k-points, another state, with opposed spins and no net moment, has a gap of 0.28 eV.", "The band gap is indirect, from the zone-boundary point k = (0.5, 0, −1) to Γ. Both edges of the gap belong to the minority spin. The least direct gap within one spin lies at the zone-boundary point k = (0.5, 0, −1). Here k is in the reciprocal axes of the conventional cell.", "Without a U, the gap in r²SCAN of a compound with moments on an open d shell can be several times too narrow."]}, "run_times": {"relaxation_and_ground_state": ["The learned potential PET-MAD, first guess at the structure, which DFT may not use (20 atoms): 15 s on 4 vCPUs (AMD EPYC).", "r²SCAN single point, 2 runs (20 atoms, 36 k-points, spin-polarised): 29 to 50 s each on 4 vCPUs (AMD EPYC).", "r²SCAN single point, 18 runs: from 8 s (20 atoms, 120 k-points, light settings) to 2.5 min (40 atoms, 200 k-points, spin-polarised) on 16 vCPUs (AMD EPYC), summing to 14 min.", "r²SCAN relaxation, 2 runs (20 atoms, spin-polarised, 7 steps): 24 s (75 k-points) and 54 s (160 k-points) on 16 vCPUs (AMD EPYC).", "r²SCAN single point with band energies, 3 runs (20 atoms, 400 k-points, spin-polarised): from 51 s (bands at 21 k-points) to 58 s (bands at 262 k-points) on 16 vCPUs (AMD EPYC), summing to 2.7 min.", "Together these used 4.9 vCPU-hours."]}}